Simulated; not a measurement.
{"formula": "SrNiSn3", "space_group": "I4mm", "property": "dilute substitutional solute", "of": {"solute": "S"}, "method": {"name": "r²SCAN supercell, relaxed in a fixed cell and corrected for its strain", "program": "dft", "known_error": "In pure non-magnetic metals, plain r²SCAN missed 22 measured heats of solution by 0.13 eV on average and up to 0.5, 32 changes of volume by 0.6 Å³ and up to 3.8, with transition metals' the worst, and 18 bindings with a vacancy by 0.07 eV and up to 0.2, and all three heats at saturation were 0.3 to 0.7 eV too high; no compound was checked."}, "notes": ["One atom of S took the place of one of Sn or Ni or Sr in a supercell of 50 atoms that repeats every 10.6 Å, and the atoms were relaxed in the fixed cell. Each of four unlike sites was calculated.", "An element's sites are numbered in the order in which the structure lists them.", "The values leave out spin–orbit coupling."], "caution": "Some of these results are doubtful; see the notes after them.", "values": {"replaces": "Sn", "site": ["Sn", "2a", 0, 0, 0.5688], "heat_of_solution_from_its_element_eV": -1.26, "chemical_potential_of_the_replaced_atom_for_that_heat_from_its_element_eV": -0.03, "heat_of_solution_at_saturation_eV": 1.89, "change_of_volume_Å3_per_solute_atom": -2.8}, "structure": {"cell": {"a": 4.74, "c": 10.919}, "sites": [["Sr", "2a", 0, 0, 0], ["Ni", "2a", 0, 0, 0.3408], ["Sn", "2a", 0, 0, 0.5688], ["Sn", "4b", 0, 0.5, 0.2499]], "relaxed_in": "r²SCAN", "starting_structure": "a measured one from the Crystallography Open Database"}, "ground_state": {"method": "r²SCAN", "program": "dft", "energy_above_hull_meV_per_atom": 7, "magnetic_order": "none"}, "notes_on_the_results": {"notes": ["Its heat of solution on Sn1 is −1.26 eV, counted from orthorhombic S₈ (space group Fddd), so dissolving it gives off heat. That is for the growth of the host that favours the solute most, with a chemical potential, counted from the element at 0 K, of −0.03 eV for Sn, in equilibrium with solid NiSn and solid Ni₆Sn₅ from our own calculations. The heat would be −0.35 eV on Sn2, 0.64 eV on Ni and 0.85 eV on Sr, in the growth that favours each. So those differences needn't be site preferences. The S prefers the site of Sn1 to that of Ni by 1.93 eV where the host is grown poorest in Sn, and the site of Sn1 to that of Ni by 1.87 eV where it is poorest in Ni or Sr. At saturation the heat on Sn1 is 1.89 eV, with chemical potentials, counted from the elements at 0 K, of −3.12 eV for S and 0.00 eV for Sn, in equilibrium with elemental Sn, solid SrSn₂ (structure by analogy) and solid SrS from the Materials Project. That heat depends on how stable solid SrSn₂ really is, for which only a predicted structure was used. The higher the heat at saturation, the less dissolves.", "With the S on Sn1, relaxing moves the nearest atom, Ni, by 0.09 Å outwards. The S ends 0.39 Å off the site, and as nearest neighbours has 1 Ni at 2.19 Å. By the cell's stress and the host's bulk modulus, each atom of S would shrink the crystal by 2.8 Å³, or 11% of a mean atom's volume. This state has no moments, and no run started with one on the solute.", "On Sn2 the S would change the volume by −5.3 Å³, ends 0.52 Å off the site, and has 2 Ni at 2.26 Å. On Ni it would change the volume by +26.3 Å³, ends 1.34 Å off the site, and has 2 Sn at 2.43 to 2.70 Å and 1 Sr at 2.90 Å. On Sr it would change the volume by −3.0 Å³, and has 12 Sn at 2.55 to 3.84 Å and 5 Ni at 3.76 to 4.03 Å.", "No site between the atoms was calculated. Each cell was relaxed again after the S had been pushed 0.3 Å off its place, so that no symmetry could hold it. That lowered the cell's energy by 0.29 eV for the lone S on Ni, and the results above are for that form. A lower form may still have been missed. Zero-point motion and the entropy of vibrations are left out."]}, "run_times": {"this_property": ["Choice of a supercell: 2 s on 16 vCPUs (AMD EPYC).", "r²SCAN single point, 13 runs: from 24 s (5 atoms, 1,500 k-points) to 9.8 min (50 atoms, 150 k-points) on 16 vCPUs, summing to 36 min.", "r²SCAN relaxation in a fixed cell, 13 runs (50 atoms, 12 k-points): from 44 s (4 steps) to 2.5 min (13 steps) on 16 vCPUs, summing to 15 min.", "Together these used 14 vCPU-hours.", "Its runs, timed or not, include those on the perfect crystal, but not any shared ones behind its elements' energies and its competing phases."]}}